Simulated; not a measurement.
{"material": "amorphous Si₉₄La₆ oxynitride with 48% N", "family": "silicate glasses and oxynitrides", "design": {"base": "Si", "second": "La", "second_percent": 6, "third": null, "third_percent": 0, "fourth": null, "fourth_percent": 0, "nitrogen": 48}, "nominal_atomic_percent": {"La": 2.32, "N": 29.46, "O": 31.91, "Si": 36.31}, "method": "One cell of this glass, which learned potentials quenched from the melt and DFT then relaxed. One cell's values scatter about the glass's. Springs kept the hot anions from pairing. So fast a quench leaves more disorder than a real glass has, and the composition may really crystallise or unmix. VASP then calculated the cells in r²SCAN+rVV10 at one k-point, without spin. A cell counts as relaxed if no force is over 0.15 eV/Å. A learned potential proposes how the ions follow a strain or a field, and directions in which it slides are pinned. That can leave one cell's modulus a fifth too high. The moduli are Voigt's averages, an upper bound. Neighbours are counted within 1.32 times the cation's usual distance to its three nearest anions, and their means are over the cations. The mean bond length averages each kind of bond's median. The formation energy is from the elements' crystals and molecules, whose runs had their own cutoff and k-meshes, with no correction. The electrons' responses are plain r²SCAN's. The spectrum is of independent electrons on a finer mesh, with the empty bands raised by HSE06's shift. Tauc's line is fitted where α is 30,000 to 200,000 per cm, and no gap is given where it ends well below the cells' lowest transitions. The index is at 633 nm, from ε∞ in a finite field, with that spectrum's dispersion.", "check_against_measurements": {"summary": "Against measurements on dense films and bulk glasses of oxides and oxynitrides, this method's mean error, and its root-mean-square error in a change, were: density 1% low and 5% (45 cases); Young's modulus 18% low and 21% (29 cases); index 1% high and 3% (34 cases); dielectric constant κ 3% low and 37% (76 cases); Tauc gap 13% low and 23% (31 cases, and 1 with no value). Over amorphous materials of all sorts, they were 1% high and 2% for 50 bond lengths, and 1% high and 13% for 53 coordination numbers. No formation energy or thermal conductivity was compared.", "properties": {"density": {"bar": "met", "least_change_taken_as_resolved": "12%"}, "Young's modulus": {"bar": "missed, with an error in a change of 21% (23% among films), against a bar of 11% and 64% for predicting no change", "least_change_taken_as_resolved": "26%"}, "refractive index": {"bar": "missed, with an error in a change of 4.1% among films, against a bar of 3.5% and 19% for predicting no change", "least_change_taken_as_resolved": "7%"}, "dielectric constant κ": {"bar": "missed, with an error in a change of 37% (45% among films), against a bar of 15% and 90% for predicting no change", "least_change_taken_as_resolved": "57%"}, "Tauc gap": {"bar": "missed, with an error in a change of 23%, against a bar of 9% and 39% for predicting no change", "least_change_taken_as_resolved": "26%"}, "mean bond length": {"bar": "missed, with an error in a change of 2.7% among films, against a bar of 2% and 22% for predicting no change", "least_change_taken_as_resolved": "4%"}, "mean coordination number": {"bar": "missed, with an error in a change of 13% (15% among films), against a bar of 10% and 69% for predicting no change", "least_change_taken_as_resolved": "17%"}}}, "atoms_in_the_cell": {"La": 3, "N": 29, "O": 31, "Si": 35}, "density_g_per_cm3": 3.052, "youngs_modulus_gpa": 141.657, "mean_coordination": 4.132, "mean_bond_length_angstrom": 1.766, "formation_energy_ev_per_atom": -2.036, "static_dielectric_constant": 7.123, "refractive_index": 1.787, "tauc_gap_ev": 5.118, "bulk_modulus_gpa": 111.962, "shear_modulus_gpa": 54.943, "electronic_dielectric_constant": 3.132, "hse06_gap_between_levels_at_gamma_ev": 4.722, "failures": [], "structure_from_the_learned_potential": {"cubic_cell_side_angstrom": 10.787, "positions_angstrom": {"La": [[8.253, 8.823, 7.697], [5.791, 2.074, 3.655], [3.087, 2.248, 6.385]], "N": [[5.869, 9.163, 8.21], [3.206, 5.724, 10.214], [4.862, 1.018, 9.28], [2.212, 10.513, 4.899], [8.59, 10.371, 5.987], [9.771, 9.717, 9.452], [9.292, 2.297, 7.956], [6.594, 3.316, 9.147], [9.676, 7.125, 8.6], [10.365, 7.229, 3.012], [9.675, 7.651, 0.697], [10.777, 1.728, 10.225], [10.195, 3.488, 5.616], [3.977, 4.102, 2.578], [2.157, 3.946, 4.398], [6.404, 0.007, 4.616], [1.292, 7.978, 9.835], [3.918, 7.694, 0.716], [8.289, 9.129, 3.293], [1.864, 9.31, 7.052], [6.454, 7.669, 4.696], [1.379, 3.082, 1.7], [3.317, 1.543, 3.259], [10.616, 8.982, 5.052], [5.816, 5.204, 0.586], [3.86, 3.551, 8.258], [6.817, 0.956, 7.524], [4.216, 0.198, 6.757], [5.799, 6.526, 9.344]], "O": [[5.583, 9.047, 2.598], [10.226, 4.976, 1.023], [8.945, 7.006, 5.257], [5.243, 6.741, 6.842], [4.032, 8.569, 5.362], [2.791, 10.132, 9.396], [1.697, 3.422, 9.91], [2.675, 1.204, 0.295], [9.547, 0.578, 3.804], [7.64, 4.882, 4.717], [0.935, 2.557, 7.63], [6.12, 2.685, 1.571], [3.528, 7.817, 8.445], [10.577, 4.565, 3.377], [8.481, 4.897, 7.177], [4.207, 3.285, 10.678], [8.225, 5.254, 9.792], [0.617, 6.085, 5.301], [10.491, 4.501, 8.919], [1.493, 6.557, 1.326], [4.63, 10.294, 0.601], [4.115, 6.154, 4.499], [9.566, 0.029, 1.139], [4.672, 3.603, 5.176], [8.148, 1.104, 9.957], [2.978, 9.606, 2.476], [7.865, 6.63, 2.696], [7.703, 2.433, 5.548], [9.688, 2.437, 2.095], [0.181, 0.715, 6.139], [0.932, 0.471, 2.522]], "Si": [[6.66, 5.019, 9.817], [3.107, 4.187, 9.612], [4.281, 9.11, 1.643], [4.755, 6.4, 10.712], [9.58, 0.363, 10.317], [1.439, 2.205, 0.221], [3.736, 0.259, 10.298], [5.414, 10.78, 7.943], [3.28, 9.809, 6.052], [2.36, 7.074, 0.077], [10.612, 3.753, 2.004], [9.24, 9.932, 4.513], [5.002, 2.697, 9.197], [10.708, 2.899, 8.932], [8.918, 7.869, 2.29], [5.087, 3.846, 1.267], [10.27, 8.133, 9.878], [10.418, 2.13, 6.666], [8.473, 3.944, 5.823], [7.722, 1.97, 8.642], [9.262, 5.509, 8.557], [5.138, 7.642, 8.208], [7.375, 0.717, 5.896], [6.616, 9.243, 3.851], [2.616, 3.01, 2.867], [0.879, 10.035, 5.861], [2.253, 8.808, 8.641], [2.38, 0.133, 3.249], [0.56, 4.518, 4.779], [3.815, 4.614, 4.248], [10.69, 6.493, 1.51], [7.684, 6.5, 4.326], [10.466, 7.298, 4.686], [10.153, 0.887, 2.362], [4.95, 7.26, 5.354]]}}, "structure_relaxed_by_dft": {"cubic_cell_side_angstrom": 10.779, "positions_angstrom": {"La": [[8.238, 8.881, 7.753], [5.763, 2.047, 3.638], [3.076, 2.244, 6.36]], "N": [[5.845, 9.158, 8.197], [3.208, 5.712, 10.214], [4.846, 1.021, 9.267], [2.2, 10.494, 4.893], [8.573, 10.356, 5.988], [9.802, 9.724, 9.455], [9.292, 2.3, 7.966], [6.588, 3.318, 9.144], [9.661, 7.145, 8.587], [10.366, 7.236, 3.016], [9.681, 7.658, 0.7], [10.761, 1.731, 10.222], [10.183, 3.491, 5.608], [3.984, 4.092, 2.578], [2.161, 3.948, 4.391], [6.399, 0.006, 4.606], [1.296, 7.952, 9.829], [3.92, 7.681, 0.719], [8.281, 9.129, 3.287], [1.861, 9.311, 7.057], [6.445, 7.659, 4.671], [1.374, 3.082, 1.703], [3.301, 1.532, 3.257], [10.604, 8.974, 5.058], [5.817, 5.193, 0.587], [3.844, 3.541, 8.252], [6.812, 0.955, 7.519], [4.215, 0.213, 6.734], [5.801, 6.521, 9.337]], "O": [[5.579, 9.04, 2.592], [10.22, 4.983, 1.016], [8.942, 6.985, 5.243], [5.263, 6.723, 6.83], [4.036, 8.565, 5.371], [2.811, 10.088, 9.402], [1.678, 3.418, 9.906], [2.67, 1.196, 0.29], [9.544, 0.581, 3.812], [7.616, 4.874, 4.709], [0.94, 2.571, 7.62], [6.118, 2.666, 1.561], [3.524, 7.781, 8.417], [10.576, 4.579, 3.373], [8.47, 4.909, 7.167], [4.2, 3.281, 10.674], [8.232, 5.246, 9.786], [0.631, 6.088, 5.308], [10.498, 4.524, 8.896], [1.505, 6.538, 1.342], [4.638, 10.287, 0.604], [4.106, 6.155, 4.497], [9.532, 0.035, 1.145], [4.68, 3.599, 5.17], [8.131, 1.086, 9.949], [2.967, 9.593, 2.465], [7.869, 6.622, 2.684], [7.706, 2.427, 5.548], [9.677, 2.444, 2.097], [0.182, 0.723, 6.141], [0.923, 0.464, 2.506]], "Si": [[6.666, 5.018, 9.81], [3.095, 4.179, 9.604], [4.278, 9.098, 1.64], [4.759, 6.389, 10.708], [9.575, 0.37, 10.317], [1.431, 2.194, 0.234], [3.738, 0.254, 10.29], [5.402, 10.779, 7.932], [3.276, 9.807, 6.048], [2.361, 7.058, 0.086], [10.6, 3.762, 2.0], [9.229, 9.923, 4.515], [4.997, 2.698, 9.182], [10.718, 2.918, 8.937], [8.92, 7.869, 2.286], [5.091, 3.837, 1.266], [10.273, 8.13, 9.876], [10.402, 2.14, 6.666], [8.461, 3.947, 5.815], [7.716, 1.974, 8.639], [9.259, 5.525, 8.542], [5.135, 7.626, 8.194], [7.366, 0.718, 5.891], [6.614, 9.239, 3.842], [2.612, 3.004, 2.868], [0.871, 10.028, 5.867], [2.252, 8.778, 8.635], [2.364, 0.125, 3.243], [0.562, 4.523, 4.781], [3.819, 4.612, 4.243], [10.691, 6.494, 1.52], [7.675, 6.49, 4.315], [10.466, 7.295, 4.689], [10.134, 0.888, 2.365], [4.954, 7.256, 5.347]]}}, "run_times": ["melt and quench on the learned potential PET-MAD-S 1.6 (with VASP's single points, to correct its pressure), 6 runs (96 to 101 atoms): 4,641 to 5,703 s each on 4 vCPUs (AMD EPYC, Intel Xeon).", "r²SCAN+rVV10 relaxation in VASP, 6 runs (96 to 101 atoms): 159 to 452 s each on 16 vCPUs (AMD EPYC, Intel Xeon).", "r²SCAN response to a field in VASP, 4 runs (96 to 101 atoms): 710 to 1,481 s each on 16 vCPUs (AMD EPYC, Intel Xeon).", "r²SCAN+rVV10 force constants in VASP, 4 runs (96 to 101 atoms): 312 to 474 s each on 16 vCPUs (AMD EPYC, Intel Xeon).", "r²SCAN+rVV10 elastic constants in VASP, 6 runs (96 to 101 atoms): 694 to 1,317 s each on 16 vCPUs (AMD EPYC, Intel Xeon).", "HSE06 levels in VASP, 4 runs (96 to 101 atoms): 138 to 175 s each on 16 vCPUs (AMD EPYC, Intel Xeon).", "r²SCAN optical spectrum in VASP, 4 runs (96 to 101 atoms): 496 to 744 s each on 16 vCPUs (AMD EPYC, Intel Xeon)."]}